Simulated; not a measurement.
{"formula": "C9H7NS", "space_group": "P2_12_12_1", "property": "band gap", "method": {"name": "HSE06, without phonons or spin–orbit coupling, but for the values that name the coupling", "program": "dft", "known_error": ""}, "notes": ["HSE06's band edges were sought on its k-mesh, at points where the ground state's bands lie at or near their edges, and where its own levels pointed to a narrower gap. So a place that symmetry doesn't fix is usually taken from those bands, and is only rough.", "Coordinates of k are in the reciprocal axes of the conventional cell."], "structure": {"cell": {"a": 5.67, "b": 8.58, "c": 15.374}, "sites": [["C", "4a", 0.0039, 0.0537, 0.4443], ["C", "4a", 0.0209, 0.193, 0.8483], ["C", "4a", 0.0135, 0.5847, 0.7174], ["C", "4a", 0.0405, 0.4318, 0.9961], ["C", "4a", 0.1078, 0.303, 0.2415], ["C", "4a", 0.1375, 0.913, 0.5639], ["C", "4a", 0.1594, 0.7996, 0.6335], ["C", "4a", 0.2143, 0.1274, 0.46], ["C", "4a", 0.2245, 0.5855, 0.7635], ["H", "4a", 0.0592, 0.7981, 0.2238], ["H", "4a", 0.115, 0.5856, 0.1078], ["H", "4a", 0.1234, 0.0003, 0.7681], ["H", "4a", 0.1979, 0.3608, 0.9969], ["H", "4a", 0.1846, 0.1949, 0.8847], ["H", "4a", 0.2076, 0.7762, 0.9252], ["H", "4a", 0.2383, 0.4987, 0.3142], ["N", "4a", 0.1368, 0.1985, 0.1784], ["S", "4a", 0.1408, 0.9524, 0.0468]], "relaxed_in": "r²SCAN+rVV10", "starting_structure": "a measured one from the Crystallography Open Database"}, "values": {"band_gap_eV": 3.73, "gap_type": "direct", "valence_top_at": "near k = (0.39, 0, 0)", "conduction_bottom_at": "near k = (0.39, 0, 0)", "least_direct_gap_eV": 3.73, "band_gap_with_spin_orbit_eV": 3.73}, "ground_state": {"method": "r²SCAN+rVV10", "program": "dft", "energy_above_hull_meV_per_atom": 215, "band_gap_eV": 3.06, "magnetic_order": "none"}, "notes_on_the_results": {"notes": ["The valence bands are as high at the zone-boundary point k = (0, 0, 0.5), to within 0.01 eV.", "Spin–orbit coupling doesn't change the gap in r²SCAN on this structure, and so is taken not to change HSE06's.", "The remaining notes are on the crystal's structure and ground state.", "Its volume ends 6% smaller than in the measured structure from which it began. The calculation leaves out thermal and zero-point expansion."]}, "run_times": {"this_property": ["HSE06 single point with band energies (72 atoms, 8 k-points, bands at 5 k-points): 55 s on 32 vCPUs (Intel Xeon).", "r²SCAN single point (72 atoms, 12 k-points): 49 s on 4 vCPUs (Intel Xeon).", "r²SCAN single point (72 atoms, 60 k-points): 41 s on 16 vCPUs (Intel Xeon).", "r²SCAN single point with band energies, 2 runs (72 atoms, 12 k-points): 35 s (bands at 13 k-points) and 53 s (bands at 37 k-points) on 16 vCPUs (Intel Xeon).", "r²SCAN+SOC single point with band energies (72 atoms, 12 k-points, with a search for the band edges over many further k-points): 5.2 min on 16 vCPUs (Intel Xeon).", "Together these used 2.5 vCPU-hours.", "Of these, the runs added for a study of the band edges with spin–orbit coupling (methods run: r²SCAN, r²SCAN+SOC) used 2.0 vCPU-hours.", "A calculation may also rest on runs that weren't added for it."]}}